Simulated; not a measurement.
{"material": "amorphous C₈₅H₁₅ at 3.318 g/cm³", "family": "covalent amorphous films", "design": {"base": "C", "second": "H", "second_percent": 15, "third": null, "third_percent": 0, "fourth": null, "fourth_percent": 0, "packing": 105}, "nominal_atomic_percent": {"C": 85.0, "H": 15.0}, "method": "One cell of this glass, which learned potentials quenched from the melt and DFT then relaxed. One cell's values scatter about the glass's. Springs hindered gas molecules from forming while it was hot, and where there is Si they also hinder any O from bonding to C or H. The density is an input. So fast a quench leaves far more dangling bonds than a real film has, and the composition may really crystallise or unmix. VASP then calculated the cells in r²SCAN+rVV10 at one k-point, without spin. A cell counts as relaxed if no force is over 0.15 eV/Å. A learned potential proposes how the ions follow a strain or a field, and directions in which it slides are pinned. That can leave one cell's modulus a fifth too high. The moduli are Voigt's averages, an upper bound. Neighbours are counted within 0.4 Å of the sum of their covalent radii but not across four-membered rings, and their means are over the atoms other than hydrogen. The mean bond length averages each kind of bond's median, and leaves out bonds to hydrogen. The formation energy is from the elements' crystals and molecules, whose runs had their own cutoff and k-meshes, with no correction. The electrons' responses are plain r²SCAN's. The spectrum is of independent electrons on a finer mesh, with the empty bands raised by HSE06's shift. The index is at 633 nm, from ε∞ in a finite field, with that spectrum's dispersion. A defect's absorption can pull a cell's index below √ε∞.", "check_against_measurements": {"summary": "Against measurements on deposited films, at their measured densities, this method's mean error, and its root-mean-square error in a change, were: Young's modulus 15% high and 31% (9 cases, and 4 with no value); index 31% high and 76% (10 cases, and 7 with no value); dielectric constant κ 4% low and 23% (13 cases, and 1 with no value). Over amorphous materials of all sorts, they were 1% high and 2% for 50 bond lengths, and 1% high and 13% for 53 coordination numbers. The index did no better than predicting no change. No formation energy or thermal conductivity was compared.", "properties": {"Young's modulus": {"bar": "missed, with an error in a change of 31%, against a bar of 22% and 143% for predicting no change", "least_change_taken_as_resolved": "37%"}, "dielectric constant κ": {"bar": "missed, with an error in a change of 23%, against a bar of 15% and 40% for predicting no change", "least_change_taken_as_resolved": "27%"}, "mean bond length": {"bar": "missed, with an error in a change of 2.7% among films, against a bar of 2% and 22% for predicting no change", "least_change_taken_as_resolved": "4%"}, "mean coordination number": {"bar": "missed, with an error in a change of 13% (15% among films), against a bar of 10% and 69% for predicting no change", "least_change_taken_as_resolved": "17%"}}, "failed": {"refractive index": "an error in a change of 76%, against a bar of 3.5% and 18% for predicting no change"}}, "atoms_in_the_cell": {"C": 98, "H": 18}, "density_g_per_cm3": 3.318, "youngs_modulus_gpa": 928.252, "mean_coordination": 3.908, "mean_bond_length_angstrom": 1.511, "formation_energy_ev_per_atom": 0.542, "pressure_gpa": 36.32, "bulk_modulus_gpa": 463.639, "shear_modulus_gpa": 397.942, "failures": [], "structure_from_the_learned_potential": {"cubic_cell_side_angstrom": 8.426, "positions_angstrom": {"C": [[7.008, 5.013, 4.243], [1.122, 3.443, 1.999], [0.623, 0.953, 8.137], [7.008, 8.263, 4.209], [3.458, 5.296, 7.466], [5.431, 6.5, 7.007], [2.321, 2.555, 7.926], [3.068, 0.17, 3.685], [7.262, 6.369, 0.644], [7.44, 2.423, 6.759], [6.385, 3.168, 6.043], [1.835, 1.019, 5.973], [4.968, 5.922, 0.799], [6.69, 5.177, 2.751], [4.241, 4.031, 7.055], [7.47, 7.47, 3.061], [3.824, 2.72, 7.644], [2.593, 5.807, 6.304], [6.167, 0.008, 1.285], [6.145, 0.807, 8.402], [7.037, 1.168, 6.147], [5.965, 0.856, 3.603], [2.369, 2.114, 5.13], [2.912, 0.147, 6.262], [5.775, 4.139, 6.977], [8.234, 8.165, 7.729], [1.008, 2.812, 4.979], [7.555, 2.759, 3.752], [6.184, 6.58, 2.637], [8.047, 1.298, 1.963], [0.474, 3.326, 0.713], [1.566, 3.784, 8.191], [7.971, 0.741, 4.979], [4.696, 0.792, 8.17], [0.933, 1.367, 2.827], [5.775, 2.76, 2.277], [1.896, 0.452, 0.327], [4.713, 6.684, 3.038], [3.314, 2.476, 2.919], [4.019, 1.839, 0.619], [0.848, 4.083, 6.955], [2.874, 4.992, 1.478], [1.981, 7.937, 1.494], [8.038, 6.467, 5.796], [5.585, 1.826, 5.876], [1.721, 0.111, 2.885], [4.417, 6.404, 7.975], [5.182, 0.565, 2.366], [4.11, 8.054, 2.682], [6.921, 2.245, 8.257], [6.031, 6.875, 1.204], [2.221, 6.13, 3.909], [8.246, 1.93, 0.578], [8.37, 5.514, 4.567], [7.724, 5.308, 1.611], [6.777, 3.618, 4.644], [5.343, 4.459, 0.926], [3.894, 7.778, 8.377], [1.303, 1.779, 7.101], [1.401, 6.102, 8.352], [0.419, 6.374, 3.492], [3.207, 6.37, 5.013], [1.034, 6.861, 1.133], [7.674, 4.083, 0.852], [7.591, 8.329, 1.787], [6.724, 7.169, 5.272], [5.597, 4.207, 2.411], [0.52, 7.442, 6.543], [0.436, 2.776, 6.437], [5.826, 5.435, 6.361], [3.42, 7.535, 1.42], [6.837, 1.982, 2.831], [5.992, 7.674, 6.461], [3.381, 3.851, 3.536], [6.872, 0.143, 7.248], [1.655, 4.737, 2.283], [2.122, 4.683, 3.684], [8.19, 7.484, 0.68], [0.206, 1.917, 4.158], [4.595, 2.002, 1.99], [3.857, 6.126, 1.753], [4.988, 1.623, 4.509], [4.514, 4.528, 3.533], [3.398, 1.567, 4.099], [4.585, 5.85, 4.263], [4.549, 1.627, 6.956], [0.77, 0.063, 5.503], [2.527, 1.724, 0.739], [1.785, 6.882, 7.157], [3.396, 7.852, 5.047], [1.996, 2.283, 2.151], [6.423, 3.812, 0.015], [2.389, 5.016, 0.093], [0.623, 5.798, 2.152], [2.669, 8.042, 7.611], [1.655, 4.744, 5.991], [6.003, 5.86, 4.965], [1.133, 4.333, 4.715]], "H": [[5.21, 8.323, 6.147], [2.929, 2.77, 5.769], [3.741, 0.979, 6.344], [4.485, 3.905, 0.661], [2.597, 6.614, 3.057], [5.089, 2.595, 4.068], [1.208, 7.928, 4.722], [4.002, 3.925, 5.992], [0.469, 5.637, 8.105], [3.399, 4.074, 1.575], [4.46, 7.991, 4.986], [8.335, 4.589, 7.196], [7.258, 3.422, 1.613], [7.644, 5.781, 6.528], [7.132, 5.961, 8.091], [0.165, 3.384, 2.808], [5.736, 3.623, 4.259], [1.108, 7.799, 3.326]]}}, "structure_relaxed_by_dft": {"cubic_cell_side_angstrom": 8.426, "positions_angstrom": {"C": [[7.019, 4.998, 4.241], [1.134, 3.455, 2.014], [0.623, 0.959, 8.144], [6.999, 8.272, 4.214], [3.465, 5.291, 7.475], [5.438, 6.495, 7.01], [2.318, 2.554, 7.93], [3.064, 0.165, 3.692], [7.264, 6.362, 0.637], [7.442, 2.43, 6.766], [6.377, 3.167, 6.056], [1.833, 1.028, 5.974], [4.973, 5.919, 0.809], [6.691, 5.17, 2.745], [4.239, 4.029, 7.056], [7.471, 7.458, 3.069], [3.829, 2.715, 7.649], [2.611, 5.823, 6.327], [6.159, 0.006, 1.285], [6.148, 0.815, 8.402], [7.034, 1.169, 6.154], [5.95, 0.886, 3.594], [2.365, 2.125, 5.128], [2.919, 0.152, 6.271], [5.776, 4.148, 6.987], [8.238, 8.169, 7.734], [1.005, 2.841, 4.982], [7.507, 2.705, 3.807], [6.184, 6.572, 2.635], [8.043, 1.299, 1.976], [0.484, 3.332, 0.721], [1.57, 3.794, 8.188], [7.97, 0.742, 4.988], [4.683, 0.765, 8.182], [0.934, 1.372, 2.832], [5.794, 2.754, 2.237], [1.902, 0.457, 0.33], [4.713, 6.68, 3.041], [3.323, 2.472, 2.912], [4.022, 1.844, 0.611], [0.844, 4.108, 6.958], [2.88, 4.997, 1.483], [1.984, 7.939, 1.494], [8.053, 6.473, 5.789], [5.592, 1.815, 5.885], [1.715, 0.106, 2.888], [4.435, 6.399, 7.984], [5.165, 0.57, 2.358], [4.108, 8.046, 2.687], [6.921, 2.247, 8.26], [6.033, 6.873, 1.202], [2.298, 6.12, 3.957], [8.247, 1.935, 0.585], [8.373, 5.521, 4.559], [7.726, 5.307, 1.607], [6.758, 3.602, 4.669], [5.338, 4.458, 0.934], [3.906, 7.781, 8.385], [1.302, 1.79, 7.105], [1.411, 6.115, 8.347], [0.307, 6.423, 3.452], [3.261, 6.364, 5.035], [1.035, 6.869, 1.124], [7.675, 4.076, 0.856], [7.59, 8.329, 1.787], [6.725, 7.171, 5.272], [5.595, 4.204, 2.418], [0.529, 7.452, 6.545], [0.441, 2.794, 6.439], [5.846, 5.434, 6.366], [3.424, 7.53, 1.427], [6.841, 1.967, 2.835], [6.001, 7.669, 6.466], [3.381, 3.846, 3.551], [6.877, 0.14, 7.251], [1.676, 4.767, 2.297], [2.138, 4.702, 3.701], [8.189, 7.488, 0.677], [0.219, 1.928, 4.156], [4.581, 2.0, 1.989], [3.87, 6.12, 1.767], [4.962, 1.636, 4.514], [4.511, 4.53, 3.522], [3.39, 1.568, 4.097], [4.605, 5.84, 4.274], [4.547, 1.604, 6.954], [0.772, 0.068, 5.506], [2.53, 1.729, 0.743], [1.8, 6.887, 7.148], [3.41, 7.86, 5.048], [2.011, 2.275, 2.145], [6.416, 3.807, 0.02], [2.394, 5.023, 0.095], [0.623, 5.817, 2.149], [2.672, 8.056, 7.623], [1.679, 4.746, 5.996], [6.012, 5.854, 4.967], [1.113, 4.381, 4.714]], "H": [[5.223, 8.324, 6.159], [2.94, 2.756, 5.78], [3.752, 1.006, 6.301], [4.474, 3.924, 0.652], [2.553, 6.658, 3.094], [5.039, 2.625, 4.147], [1.193, 7.921, 4.717], [3.991, 3.92, 5.992], [0.481, 5.663, 8.094], [3.386, 4.067, 1.57], [4.473, 8.036, 4.989], [8.325, 4.612, 7.201], [7.275, 3.42, 1.623], [7.679, 5.798, 6.534], [7.129, 5.96, 8.08], [0.313, 3.4, 2.76], [5.764, 3.598, 4.258], [1.096, 7.781, 3.322]]}}, "run_times": ["melt and quenches on learned NEPs in LAMMPS, and an anneal on PET-MAD-S 1.6, 6 runs (109 to 116 atoms): 6,655 to 15,010 s each on 4 vCPUs (AMD EPYC).", "r²SCAN+rVV10 relaxation in VASP, 6 runs (109 to 116 atoms): 469 to 1,051 s each on 16 vCPUs (AMD EPYC, Intel Xeon).", "r²SCAN response to a field in VASP, with no result, 2 runs: 48 s each on 16 vCPUs (AMD EPYC).", "r²SCAN+rVV10 elastic constants in VASP, 6 runs (109 to 116 atoms): 673 to 1,082 s each on 16 vCPUs (AMD EPYC).", "HSE06 levels in VASP, 4 runs (109 to 116 atoms): 59 to 105 s each on 16 vCPUs (AMD EPYC).", "r²SCAN optical spectrum in VASP, 4 runs (109 to 116 atoms): 212 to 325 s each on 16 vCPUs (AMD EPYC).", "r²SCAN response to a field in VASP, 2 runs (109 to 116 atoms): 594 to 765 s each on 16 vCPUs (AMD EPYC).", "r²SCAN+rVV10 force constants in VASP (116 atoms): 533 s on 16 vCPUs (AMD EPYC).", "r²SCAN+rVV10 force constants in VASP, with no result: 224 s on 16 vCPUs (Intel Xeon)."]}